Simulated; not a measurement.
{"formula": "Mn3Fe", "space_group": "Amm2", "property": "electric field gradients and quadrupole couplings", "method": {"name": "r²SCAN", "program": "dft", "known_error": "In our tests on 74 crystals, none a known magnet or with a U, 83 quadrupole couplings lay typically 10% from the measured ones, but small ones can be far off, and in four salts with nearly degenerate d orbitals Fe's Mössbauer splittings were mostly 1.6 to 3 times too large."}, "notes": ["The gradients are for atoms at rest. Vzz is the tensor's principal value of largest size. A coupling is the size of eQVzz/h, for the isotope's tabulated quadrupole moment Q (Stone, IAEA, INDC(NDS)-0833, 2021). A site's number counts its element's sites in the structure's order.", "The gradients are those of the magnetic state, whose order, uneven filling of the orbitals or slight distortion can give a site a gradient or an asymmetry that the structure's symmetry forbids. Where it makes a site's atoms differ, the largest is given. An NQR line leaves out the hyperfine field of that order, which would split it.", "The remaining notes are on the crystal's structure and ground state.", "r²SCAN puts the magnetic metals Cr, Fe and Co too low in energy beside many of their compounds, so one that has been made can seem unstable, most of all where that element is among its competing phases.", "r²SCAN can give a metal moments that are too large, or that the real one lacks, and can choose the wrong order.", "r²SCAN's large moments on Mn made several metals' volumes over 5% too large in our tests."], "caution": "Some of these results are doubtful; see the notes after them.", "structure": {"cell": {"a": 8.544, "b": 2.651, "c": 4.699}, "sites": [["Mn", "2a", 0, 0, 0], ["Mn", "4c", 0.2605, 0, 0.3673], ["Fe", "2b", 0.5, 0, 0.0431]], "relaxed_in": "r²SCAN", "starting_structure": "a calculated one from the Alexandria database"}, "values": {"sites": {"Mn1": {"Vzz_1e21_V_per_m2": 1.57, "asymmetry": 0.65, "Vzz_axis": "along b (towards a neighbouring Mn)", "isotope": "55Mn", "quadrupole_coupling_size_MHz": 12.5, "highest_NQR_line_MHz": 3.52}, "Mn2": {"Vzz_1e21_V_per_m2": -2.67, "asymmetry": 0.72, "Vzz_axis": "towards a neighbouring Fe", "isotope": "55Mn", "quadrupole_coupling_size_MHz": 21.3, "highest_NQR_line_MHz": 5.91}, "Fe": {"Vzz_1e21_V_per_m2": 4.19, "asymmetry": 0.49}}}, "ground_state": {"method": "r²SCAN", "program": "dft", "energy_above_hull_meV_per_atom": 150, "magnetic_order": "antiferromagnetic"}, "notes_on_the_results": {"notes": ["By Löwdin's projections, Mn1's d orbitals hold 5.63 electrons, and dxy + dx²−y² − (dxz + dyz)/2 − dz² is −0.02, with z along the axis of Vzz; Mn2's d orbitals hold 5.66 electrons, and dxy + dx²−y² − (dxz + dyz)/2 − dz² is −0.09, with z along the axis of Vzz. These counts move charge from anions to cations, so they compare only between sites with like neighbours, and to about 0.03 electron. A positive imbalance makes Vzz more positive, but uneven p orbitals, which aren't counted, often outweigh it.", "At Fe, a coarser mesh of k-points may change the gradient by up to a quarter, or by 0.04 × 10²¹ V/m² where it is small.", "The remaining notes are on the crystal's structure and ground state.", "The crystal's relaxation began in space group P-6m2 with 4 atoms in the primitive cell, and didn't keep that symmetry.", "Another structure of this formula, one built by analogy with a form of FeNi₃, in space group P4/mmm, lies 101 meV per atom below the crystal."]}, "run_times": {"this_property": ["r²SCAN single point with electric field gradients, 2 runs (8 atoms, spin-polarised): 51 s (1,700 k-points) and 85 s (3,696 k-points) on 16 vCPUs.", "r²SCAN single point (8 atoms, 832 k-points, spin-polarised): 30 s on 16 vCPUs (AMD EPYC).", "Together these used 44 vCPU-minutes."]}}